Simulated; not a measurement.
{"formula": "CaGa2O4", "space_group": "Pna2_1", "property": "surface energy and band edges", "of": {"face": "(0 1 0)", "termination": "half a plane of O, with half a plane of Ca at 0.21 Å, half a plane of O at 0.41 Å, O at 1.26 Å, O at 1.45 Å, O at 1.56 Å, 2 Ga at 1.68 Å, O at 1.82 Å, Ga at 1.90 Å, Ga2O4 at 2.16 Å, Ga at 2.42 Å, O at 2.50 Å, 2 Ga at 2.63 Å, O at 2.75 Å, O at 2.87 Å, O at 3.06 Å and 2 O at 3.89 Å beneath it as cut"}, "method": {"name": "r²SCAN on a slab", "program": "dft"}, "notes": ["Those differ slightly, which adds to the error of any difference between the runs, and can by itself fail a check.", "The cut isn't flat, but goes round some atoms.", "The slab is bare and stoichiometric. A learned potential (PET-OMat) chose its cut and starting positions, from which r²SCAN relaxed it, with its middle held.", "The remaining notes are on the crystal's structure and ground state.", "The gap in r²SCAN is typically 20 to 30% too narrow, by our tests."], "caution": "Some of these results are doubtful; see the notes after them.", "structure": {"cell": {"a": 10.329, "b": 7.727, "c": 9.133}, "sites": [["Ca", "4a", 0.1144, 0.0027, 0], ["Ca", "4a", 0.1796, 0.4933, 0.0482], ["Ga", "4a", 0.094, 0.6853, 0.6717], ["Ga", "4a", 0.1166, 0.2838, 0.6729], ["Ga", "4a", 0.129, 0.6917, 0.3448], ["Ga", "4a", 0.1517, 0.2399, 0.3458], ["O", "4a", 0.0314, 0.4764, 0.6081], ["O", "4a", 0.0423, 0.2404, 0.8529], ["O", "4a", 0.047, 0.1729, 0.1944], ["O", "4a", 0.0921, 0.1338, 0.5157], ["O", "4a", 0.1798, 0.6578, 0.8443], ["O", "4a", 0.1974, 0.4706, 0.3193], ["O", "4a", 0.2058, 0.7455, 0.5223], ["O", "4a", 0.2037, 0.7946, 0.1789]], "relaxed_in": "r²SCAN", "starting_structure": "a measured one from the Crystallography Open Database", "slab": {"atoms": 168, "thickness_A": 23.2, "surface_cell": {"a": 9.13, "b": 10.33, "gamma": 90.0}}}, "values": {"surface_energy_J_per_m2": null, "ionisation_energy_eV": null, "electron_affinity_eV": null}, "ground_state": {"method": "r²SCAN", "program": "dft", "energy_above_hull_meV_per_atom": 0, "magnetic_order": "none"}, "notes_on_the_results": {"notes": ["More than 3.5 Å below the face, neighbouring atoms move 0.6 Å against each other as the slab relaxes, so it may no longer be a piece of this crystal. So its figures are unreliable, and none is given as a value.", "The cut breaks 6.4 Ca–O (2.26 to 2.47 Å) and 4.2 Ga–O (1.83 to 1.86 Å) bonds per nm², besides 4.2 Ca–O (3.00 to 3.10 Å) contacts, for the two new faces together."], "on_the_method": {"known_error": "None applies, since it gives no value."}}, "run_times": {"this_property": ["The learned potential PET-OMat, first guess at the structure, which DFT may not use (56 atoms): 13 s on 4 vCPUs (Intel Xeon).", "The learned potential PET-OMat, screening and relaxations of candidate slabs, 5 runs: from 1.8 min (at most 128 atoms, 1 face) to 8.8 min (at most 128 atoms, 6 faces) on 16 vCPUs, summing to 27 min.", "r²SCAN relaxation in a fixed cell, 10 runs (cell with vacuum): from 24 s (56 atoms, 6 k-points, 5 steps) to 3.4 min (168 atoms, 4 k-points, 9 steps) on 16 vCPUs (AMD EPYC), summing to 18 min.", "r²SCAN single point, 20 runs: from 18 s (56 atoms, 24 k-points) to 13 min (168 atoms, 42 k-points, cell with vacuum) on 16 vCPUs (AMD EPYC), summing to 45 min.", "r²SCAN single point, 2 runs (56 atoms): 40 s (4 k-points, cell with vacuum) and 41 s (18 k-points) on 4 vCPUs (AMD EPYC).", "r²SCAN single point with band energies, 5 runs (cell with vacuum): from 3.3 min (112 atoms, 9 k-points, bands at 17 k-points) to 6.3 min (168 atoms, 6 k-points, bands at 12 k-points) on 16 vCPUs (AMD EPYC), summing to 24 min.", "r²SCAN single point with band energies, 2 runs (56 atoms, bands at 1 k-point): 31 s (8 k-points) and 41 s (12 k-points) on 4 vCPUs (AMD EPYC).", "HSE06 single point (56 atoms, 8 k-points): 54 s on 32 vCPUs (Intel Xeon).", "HSE06 single point, 2 runs (56 atoms, 4 k-points, cell with vacuum): 19 to 20 min each on 16 vCPUs (AMD EPYC).", "HSE06 single point (112 atoms, 2 k-points, cell with vacuum): 1.9 h on 32 vCPUs (AMD EPYC).", "Together these used 103 vCPU-hours.", "These runs were for 7 cuts of its faces together."]}}